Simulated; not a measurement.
{"fragment": "O", "formula": "O", "covered_by": "cymene*, 1 in the cell, or 0.6 a nm²", "abbreviations": {"cymene": "p-cymene, C10H14"}, "face": "Ru(0001)", "about": "Part of a network of reactions for the thermal atomic layer deposition of Ru on itself. The slab was cut from the crystal at rev-vdW-DF2's lattice (a = 2.711, c = 4.276 Å), and is 6.4 Å thick, with its lowest 50% of atoms held. In rev-vdW-DF2's tests of this slab with Cl, CO and an adatom, a finer k-mesh than the energies' moved an energy of adsorption by up to 0.01 eV (0.5%), a wider cell (where the site was the same) by 0.01 eV (0.6%), and more held layers by 0.07 eV (3.3%), where the percentages are of those energies' mean size.", "method": "Plane-wave PAW DFT in our DFT code. rev-vdW-DF2 made the structures and vibrations, from starts that learned potentials proposed, and r²SCAN+rVV10, optB88-vdW and RPBE are single points on those structures. optB88-vdW is close kin to rev-vdW-DF2, so their agreement shows little. RPBE has no dispersion, so it binds large fragments too weakly, to the slab and to each other. A star marks what is adsorbed. Energies are electronic, with no zero-point energy unless they say so. PET-MAD ran with D3 dispersion. The slab is Ru100, with its lowest 50 atoms held, in a cell of 1.59 nm² by 25 Å, with a dipole correction. Its k-mesh is 2×2 shifted for structures and 3×3 shifted for energies, which are extrapolated from a Gaussian smearing of 0.2 eV. Each energy had a search for lower electronic states. rev-vdW-DF2's also tested for a magnet, and the other methods have spin only where it found one. In a bond or a structure the slab's atoms are marked (s) and the layer's (l), and z is from the slab's highest atom under the layer alone. Atoms count as bonded within 1.22 times the sum of their covalent radii plus 0.1 Å, and hollows of different stacking aren't told apart. Wavenumbers are with the slab held still, so by the reduced mass the stretch of a bond to one of its atoms is too low, by up to about half where that atom is much the lighter. The layer is held still too, so the stretch of a heavy atom's bond to one of its light atoms can be several times too low. The layer's copies are spectators, and whatever the equation names is added to them. Every structure has that same count, which stay whole on the slab but are arranged anew, and its energy is taken against the layer alone, as its own search arranged it, which needn't be the lowest way. What is added can squeeze the spectators into the rest of a small cell, which can cost more than on a wide face at this coverage. Only a metal atom that is added, bare or in a complex, may bond to spectators, and not if one of its ligands is their like. Any other bond to one counts as another species, and so as another step. Whether such a layer would form, or last at a process's temperature, isn't tested here.", "the_layer_alone_in_rev-vdW-DF2": {"copies_by_their_bonds": {"C to 1 Ru (×5); H to 1 Ru": 1}}, "known_errors": ["Against 9 binding energies of H, O and small molecules on Ru, Rh and Ir, derived from measurements, the mean absolute error was 0.33 eV (29% of the mean size) in rev-vdW-DF2, 0.49 (43%) in r²SCAN+rVV10, 0.33 (29%) in optB88-vdW and 0.29 (25%) in RPBE. In rev-vdW-DF2, all of them were too strong. RPBE's error is mostly that of NH₃ and two alkanes, which it binds too weakly or not at all. In rev-vdW-DF2, 7 differences between them of over 0.2 eV (0.61 on average) were 25% off, and 100% had the right sign. So rev-vdW-DF2 missed our pass mark (0.2 eV and 25%, with differences under 50% off and 85% right in sign). Trends between faces are barely tested. No measured case had a halogen, a precursor or a large ligand, or was on Mo or a compound.", "That check is of clean faces. Among spectators only two values were checked, water's binding among O on Ru and CO's barrier to burning among O on Rh (with 0.44 of a layer, against the measured 0.5), and the mean absolute error was 0.18 eV (20% of the mean size) in rev-vdW-DF2, 0.33 (37%) in r²SCAN+rVV10, 0.18 (21%) in optB88-vdW and 0.27 (30%) in RPBE. These are too few for a pass.", "A lower arrangement may exist. A fragment that is no step's reactant has seldom had such a start.", "Of 161 random states and tops on covered faces, a search twice as long from another seed found one lower by over 0.1 eV for 29 (18%), by 1.12 eV at most, and only a higher one for 25. It found one for 1 of the 2 that had none.", "In 14 random cases with no spin in the narrower cells, VASP's r²SCAN+rVV10 gave the saddles' heights over their two ends within 0.008 eV of this program's on average (1.0% of their mean size), and 0.04 eV at worst."], "search": "The learned potential PET-MAD relaxed 56 starts, and then 32 changes to the lowest. Another learned potential relaxed the lowest again. DFT relaxed 4 of the proposed structures.", "reaction": "H2O(g) → O* + H2(g)", "its_energy_eV": {"covered": {"rev-vdW-DF2": -0.7, "r²SCAN+rVV10": -0.79, "optB88-vdW": -0.75, "RPBE": -0.24, "range": "0.55 eV, 89% of their mean size (0.09 eV without RPBE)", "signs": "agree"}, "clean": {"rev-vdW-DF2": -0.63, "r²SCAN+rVV10": -0.72, "optB88-vdW": -0.68, "RPBE": -0.18}}, "rise_from_the_clean_face_eV": {"rev-vdW-DF2": -0.07, "r²SCAN+rVV10": -0.07, "optB88-vdW": -0.07, "RPBE": -0.06, "range": "0.01 eV, of values near zero (0.00 eV without RPBE)", "signs": "agree"}, "in_rev-vdW-DF2": {"bonded": "O to 3 Ru", "bonded_on_the_clean_face": "O to 3 Ru", "bonds_to_the_slab_Å": {"O1–Ru(s)": [1.99, 1.99, 2.0]}, "bader_charge_e": -0.88, "work_function_eV": {"the_layer_alone": 4.25, "with_it": 4.27}, "wavenumbers_cm-1": "387 392 469", "to_the_nearest_spectators_Å": ["O1–H(l) 4.88"], "structure_Å": "O1 0.00 0.00 1.12; Ru(s) -1.43 -0.83 0.00; Ru(s) 1.43 -0.83 0.00; Ru(s) 0.00 1.65 0.00; H(l) 1.41 4.52 2.29"}, "notes": ["Some of the clean face's values are from a cell of another width."], "run_times": ["a search for a fragment's layers with the learned potential PET-MAD (244 atoms): 3,726 s on 16 vCPUs (AMD EPYC).", "anneals by molecular dynamics, and relaxations with a learned potential, and not DFT (124 atoms): 136 s on one shared H100.", "relaxations with a learned potential, and not DFT, 2 runs (124 to 125 atoms): 2 s each on one shared H100.", "rev-vdW-DF2 relaxation of a slab in our DFT code, 9 runs (124 to 125 atoms): 252 to 1,050 s each on 16 vCPUs (AMD EPYC, Intel Xeon).", "a run of our DFT code that needed more memory (124 atoms): 637 s on 16 vCPUs (AMD EPYC).", "rev-vdW-DF2 single point on a slab in our DFT code, with a search for lower electronic states (124 atoms): 344 s on 32 vCPUs (AMD EPYC).", "a search for a fragment's poses with the learned potential PET-MAD (101 atoms): 40 s on 16 vCPUs (AMD EPYC).", "a search for a fragment's poses among spectators with the learned potential PET-MAD (125 atoms): 295 s on 16 vCPUs (AMD EPYC).", "r²SCAN+rVV10 single point on a slab in our DFT code, with a search for lower electronic states, 2 runs (124 to 125 atoms): 345 to 419 s each on 16 vCPUs (AMD EPYC).", "optB88-vdW single point on a slab in our DFT code, with a search for lower electronic states, 2 runs (124 to 125 atoms): 95 to 172 s each on 16 vCPUs (AMD EPYC, Intel Xeon).", "RPBE single point on a slab in our DFT code, with a search for lower electronic states, 2 runs (124 to 125 atoms): 77 to 442 s each on 16 vCPUs (AMD EPYC, Intel Xeon).", "rev-vdW-DF2 single point on a slab in our DFT code, with a search for lower electronic states, 2 runs (124 to 125 atoms): 85 to 852 s each on 16 vCPUs (AMD EPYC).", "rev-vdW-DF2 force constants of an adsorbate by finite differences in our DFT code (125 atoms): 239 s on 16 vCPUs (AMD EPYC)."]}